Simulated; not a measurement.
{"formula": "Fe5Co", "space_group": "P-3m1", "property": "orbital make-up of the electronic states", "method": {"name": "r²SCAN, with Löwdin's projections of the states", "program": "our DFT code", "known_error": "In our tests on 61 crystals, our DFT code and VASP agreed within 0.05 eV on a centre and 1 point on a share nine times in ten, but another choice of orbitals often changes a share by 10 to 60% of itself, and typically moves a centre by 0.1 eV, or by 0.3 for an early metal's d and 0.7 for a metal's p."}, "notes": ["Our DFT code projects the states on free atoms' orbitals, made orthogonal by Löwdin's method, and our own script averages over energy, so counts and shares are approximate.", "A shell's centre is the mean energy of the middle 80% of its filled states, over all its element's atoms, and its marks are the means around their 10% and 90% points. Its count includes its share of the bonds, so a formally empty shell has one too.", "Energies are from the Fermi level, and states are counted down to −12 eV. A shell may have gaps between its marks, so its centre is a mean and needn't be a level. Weight in a distant band can pull a mark far out, and the centre too.", "Densities of states are of both spins, and are converged to about 5%, except beside narrow peaks and in dips. Those at the Fermi level are averaged over about 0.1 eV, so beside a steep edge they take in its tail.", "The rest of the states lies in shells that aren't named, such as most elements' outer s, or in no orbital, as between the atoms. Most metals' empty p shells aren't projected on, so their neighbours' counts and shares take in part of that weight.", "The remaining notes are on the crystal's structure and ground state.", "r²SCAN puts the magnetic metals Cr, Fe and Co too low in energy beside many of their compounds, so one that has been made can seem unstable, most of all where that element is among its competing phases.", "r²SCAN can give a metal moments that are too large, or that the real one lacks, and can choose the wrong order."], "caution": "The crystal's structure or ground state is in some doubt; see the notes after the results.", "structure": {"cell": {"a": 4.032, "c": 4.921}, "sites": [["Fe", "1a", 0, 0, 0], ["Fe", "2d", "1/3", "2/3", 0.1607], ["Fe", "2d", "1/3", "2/3", 0.6619], ["Co", "1b", 0, 0, 0.5]], "relaxed_in": "r²SCAN", "starting_structure": "a calculated one from the Alexandria database"}, "values": {"filled_shells": {"Fe 3d": {"electrons_per_atom": 6.8, "centre_eV": -2.38, "lower_mark_eV": -4.5, "upper_mark_eV": -0.7}, "Co 3d": {"electrons_per_atom": 7.8, "centre_eV": -2.52, "lower_mark_eV": -4.5, "upper_mark_eV": -1.1}}, "states_at_the_fermi_level_per_eV_per_atom": 0.64, "mean_states_per_eV_per_atom_in_ranges_from_the_fermi_level": {"−1.5 to 0 eV": 1.37, "−0.3 to 0 eV": 0.76, "0 to 0.3 eV": 0.38, "0 to 1.5 eV": 0.5}, "shares_at_the_fermi_level_percent": {"Fe 3d": 81, "Co 3d": 8, "the rest": 11}, "states_at_the_fermi_level_per_eV_per_atom_of_its_element": {"Fe 3d": 0.62, "Co 3d": 0.3}}, "ground_state": {"method": "r²SCAN", "program": "our DFT code", "energy_above_hull_meV_per_atom": 12, "magnetic_order": "ferromagnetic"}, "notes_on_the_results": {"notes": ["Within 1.5 eV of the Fermi level the density of states, per eV and atom and averaged over about 0.1 eV, is highest (2.23) at the lower end of that range. Within 1.5 eV of the Fermi level it is lowest (0.29) at +0.85 eV.", "The remaining notes are on the crystal's structure and ground state.", "Another structure of this formula, one from Alexandria in space group Cmmm, lies 7 meV per atom below the crystal."]}, "run_times": {"this_property": ["Our DFT code, r²SCAN single point with density of states (6 atoms, 700 k-points, 5,054-point k-mesh for the density of states, spin-polarised): 20 s on 16 vCPUs (AMD EPYC)."]}}